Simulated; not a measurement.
{"formula": "YbSb2S4", "space_group": "Pnma", "property": "orbital make-up of the electronic states", "method": {"name": "r²SCAN, with Löwdin's projections of the states", "program": "our DFT code", "known_error": "In our tests on 61 crystals, our DFT code and VASP agreed within 0.05 eV on a centre and 1 point on a share nine times in ten, but another choice of orbitals often changes a share by 10 to 60% of itself, and typically moves a centre by 0.1 eV, or by 0.3 for an early metal's d and 0.7 for a metal's p."}, "notes": ["Our DFT code projects the states on free atoms' orbitals, made orthogonal by Löwdin's method, and our own script averages over energy, so counts and shares are approximate.", "A shell's centre is the mean energy of the middle 80% of its filled states, over all its element's atoms, and its marks are the means around their 10% and 90% points. Its count includes its share of the bonds, so a formally empty shell has one too.", "Energies are from the Fermi level, and states are counted down to −12 eV, or −17 for Yb 5d, Sb 5s, Sb 5p and S 3p. A shell may have gaps between its marks, so its centre is a mean and needn't be a level. Weight in a distant band can pull a mark far out, and the centre too.", "Densities of states are of both spins, and are converged to about 5%, except beside narrow peaks and in dips. Those at the Fermi level are averaged over about 0.1 eV, so beside a steep edge they take in its tail.", "The rest of the states lies in shells that aren't named, such as most elements' outer s, or in no orbital, as between the atoms. Most metals' empty p shells aren't projected on, so their neighbours' counts and shares take in part of that weight.", "The d shell of Yb is wide enough to take in part of the neighbours' states, so its weight in the filled states and at the Fermi level can be too high.", "These states are calculated without spin–orbit coupling, which would split Sb 5p and Yb 4f.", "The remaining notes are on the crystal's structure and ground state.", "r²SCAN binds trivalent Yb too weakly, by about 0.6 eV for each Yb atom beyond its usual error, and divalent YbCl₂ by 0.4, in our tests against measurement. It also puts Yb's filled 4f levels too high, which narrows the gap of a compound of divalent Yb or closes it."], "caution": "The crystal's structure or ground state is in some doubt; see the notes after the results.", "structure": {"cell": {"a": 12.37, "b": 3.718, "c": 14.744}, "sites": [["Yb", "4c", 0.224, 0.25, 0.1492], ["Sb", "4c", 0.3588, 0.25, 0.4447], ["Sb", "4c", 0.4498, 0.25, 0.8748], ["S", "4c", 0.1838, 0.25, 0.5267], ["S", "4c", 0.2785, 0.25, 0.7909], ["S", "4c", 0.4366, 0.25, 0.5959], ["S", "4c", 0.4564, 0.25, 0.2116]], "relaxed_in": "r²SCAN", "starting_structure": "a calculated one from the Materials Project"}, "values": {"filled_shells": {"Yb 5d": {"electrons_per_atom": 1.8, "centre_eV": null, "lower_mark_eV": null, "upper_mark_eV": -1.6}, "Yb 4f": {"electrons_per_atom": 13.5, "centre_eV": -1.09, "lower_mark_eV": -1.6, "upper_mark_eV": -0.6}, "Sb 5s": {"electrons_per_atom": 1.8, "centre_eV": -8.6, "lower_mark_eV": -14.0, "upper_mark_eV": -2.1}, "Sb 5p": {"electrons_per_atom": 2.4, "centre_eV": null, "lower_mark_eV": null, "upper_mark_eV": -1.4}, "S 3p": {"electrons_per_atom": 4.6, "centre_eV": -3.06, "lower_mark_eV": -5.7, "upper_mark_eV": -1.4}}, "states_at_the_fermi_level_per_eV_per_atom": 0.72, "mean_states_per_eV_per_atom_in_ranges_from_the_fermi_level": {"−1.5 to 0 eV": 1.43, "−0.3 to 0 eV": 0.44, "0 to 0.3 eV": 0.37, "0 to 1.5 eV": 0.15}, "shares_at_the_fermi_level_percent": {"Yb 4f": 75, "S 3p": 13, "Sb 5p": 9, "Yb 5d": 2, "the rest": 1}, "states_at_the_fermi_level_per_eV_per_atom_of_its_element": {"Yb 5d": 0.093, "Yb 4f": 3.77, "Sb 5s": 0.012, "Sb 5p": 0.23, "S 3p": 0.16}}, "ground_state": {"method": "r²SCAN", "program": "our DFT code", "energy_above_hull_meV_per_atom": 64, "magnetic_order": "antiferromagnetic", "kind_of_order_is_decided_in_this_method": false}, "notes_on_the_results": {"notes": ["Part of Yb 5d lies far down, among the s bands, which pull its lower mark down to −13.6 eV, and can pull its centre too, which comes out at −6.18 eV, so neither is given as a value.", "Part of Sb 5p lies far down, among the s bands, which pull its lower mark down to −11.4 eV, and can pull its centre too, which comes out at −4.38 eV, so neither is given as a value.", "Within 1.5 eV of the Fermi level the density of states, per eV and atom and averaged over about 0.1 eV, is highest (4.89) at −1.20 eV. It stays above half of that from −1.33 to −1.02 eV. Within 1.5 eV of the Fermi level it is lowest (0.069) at +1.10 eV.", "The remaining notes are on the crystal's structure and ground state.", "The crystal's relaxation moved far from the starting structure.", "The magnetic order is undecided, since the lowest states are too close to rank with confidence. Only some starts reach its moments, and DFT often gives such a metal moments that the real one lacks, so this one's may not be real.", "With an open 4f shell on Yb, the crystal may really have a gap: in our tests r²SCAN left none in NaYbS₂, to which HSE06 gave 2.2 eV."]}, "run_times": {"this_property": ["Our DFT code, r²SCAN single point with density of states (28 atoms, 90 k-points, 540-point k-mesh for the density of states, spin-polarised): 8.7 min on 16 vCPUs (AMD EPYC)."]}}